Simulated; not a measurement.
{"material": "amorphous Hf₇₄Mg₂₆ oxide", "family": "amorphous high-κ oxides", "design": {"base": "Hf", "second": "Mg", "second_percent": 26, "third": null, "third_percent": 0, "fourth": null, "fourth_percent": 0, "nitrogen": 0}, "nominal_atomic_percent": {"Hf": 27.01, "Mg": 9.49, "O": 63.5}, "method": "One cell of this glass, which learned potentials quenched from the melt and DFT then relaxed. One cell's values scatter about the glass's. Springs kept the hot anions from pairing. So fast a quench leaves more disorder than a real glass has, and the composition may really crystallise or unmix. VASP then calculated the cells in r²SCAN+rVV10 at one k-point, without spin. A cell counts as relaxed if no force is over 0.15 eV/Å. A learned potential proposes how the ions follow a strain or a field, and directions in which it slides are pinned. That can leave one cell's modulus a fifth too high. The moduli are Voigt's averages, an upper bound. Neighbours are counted within 1.32 times the cation's usual distance to its three nearest anions, and their means are over the cations. The mean bond length averages each kind of bond's median. The formation energy is from the elements' crystals and molecules, whose runs had their own cutoff and k-meshes, with no correction. The electrons' responses are plain r²SCAN's. The spectrum is of independent electrons on a finer mesh, with the empty bands raised by HSE06's shift. Tauc's line is fitted where α is 30,000 to 200,000 per cm, and no gap is given where it ends well below the cells' lowest transitions. The index is at 633 nm, from ε∞ in a finite field, with that spectrum's dispersion.", "check_against_measurements": {"summary": "Against measurements on dense films and bulk glasses of oxides and oxynitrides, this method's mean error, and its root-mean-square error in a change, were: density 1% low and 5% (45 cases); Young's modulus 18% low and 21% (29 cases); index 1% high and 3% (34 cases); dielectric constant κ 3% low and 37% (76 cases); Tauc gap 13% low and 23% (31 cases, and 1 with no value). Over amorphous materials of all sorts, they were 1% high and 2% for 50 bond lengths, and 1% high and 13% for 53 coordination numbers. No formation energy or thermal conductivity was compared.", "properties": {"density": {"bar": "met", "least_change_taken_as_resolved": "12%"}, "Young's modulus": {"bar": "missed, with an error in a change of 21% (23% among films), against a bar of 11% and 64% for predicting no change", "least_change_taken_as_resolved": "26%"}, "refractive index": {"bar": "missed, with an error in a change of 4.1% among films, against a bar of 3.5% and 19% for predicting no change", "least_change_taken_as_resolved": "7%"}, "dielectric constant κ": {"bar": "missed, with an error in a change of 37% (45% among films), against a bar of 15% and 90% for predicting no change", "least_change_taken_as_resolved": "57%"}, "Tauc gap": {"bar": "missed, with an error in a change of 23%, against a bar of 9% and 39% for predicting no change", "least_change_taken_as_resolved": "26%"}, "mean bond length": {"bar": "missed, with an error in a change of 2.7% among films, against a bar of 2% and 22% for predicting no change", "least_change_taken_as_resolved": "4%"}, "mean coordination number": {"bar": "missed, with an error in a change of 13% (15% among films), against a bar of 10% and 69% for predicting no change", "least_change_taken_as_resolved": "17%"}}}, "atoms_in_the_cell": {"Hf": 27, "Mg": 10, "O": 64}, "density_g_per_cm3": 8.673, "youngs_modulus_gpa": 140.146, "mean_coordination": 6.27, "mean_bond_length_angstrom": 2.101, "formation_energy_ev_per_atom": -3.572, "bulk_modulus_gpa": 141.379, "shear_modulus_gpa": 52.498, "failures": [], "structure_from_the_learned_potential": {"cubic_cell_side_angstrom": 10.562, "positions_angstrom": {"Hf": [[5.631, 5.695, 8.538], [1.818, 3.31, 2.186], [8.175, 0.268, 0.123], [8.667, 8.149, 6.826], [4.011, 6.057, 4.152], [5.119, 1.219, 0.619], [5.827, 3.14, 6.257], [0.233, 9.445, 9.525], [2.831, 0.71, 7.422], [0.807, 0.142, 2.131], [8.772, 6.741, 9.908], [9.316, 1.127, 7.172], [6.325, 8.369, 1.042], [4.567, 5.896, 0.995], [7.301, 3.988, 0.997], [2.272, 4.255, 7.186], [8.314, 2.666, 4.157], [2.813, 7.686, 6.955], [0.729, 6.565, 1.845], [3.772, 0.55, 4.43], [5.803, 8.248, 5.567], [10.253, 3.627, 10.032], [7.922, 6.272, 3.779], [4.866, 3.135, 3.047], [0.587, 5.981, 4.957], [3.489, 8.874, 9.846], [8.859, 4.778, 7.202]], "Mg": [[9.05, 9.726, 4.272], [1.62, 8.887, 4.468], [3.256, 8.544, 2.149], [1.942, 1.449, 10.072], [0.977, 2.72, 4.905], [2.001, 5.738, 9.826], [5.923, 0.066, 7.73], [6.522, 0.521, 3.276], [7.231, 2.473, 8.944], [3.954, 3.279, 9.529]], "O": [[4.085, 9.497, 7.951], [10.455, 7.553, 0.343], [7.311, 1.522, 7.131], [4.351, 4.0, 7.564], [5.823, 3.108, 10.199], [8.399, 0.788, 3.53], [4.893, 6.952, 7.18], [7.712, 4.034, 5.595], [7.726, 6.466, 8.033], [3.408, 4.87, 2.497], [4.496, 9.727, 0.794], [6.435, 0.631, 9.615], [5.802, 4.777, 2.155], [2.618, 5.583, 5.54], [8.239, 4.275, 2.951], [1.867, 8.556, 8.644], [9.941, 6.55, 3.333], [9.102, 0.041, 8.905], [2.03, 7.163, 3.294], [0.91, 4.407, 3.627], [3.785, 7.935, 5.08], [6.856, 4.133, 7.886], [9.96, 10.243, 0.751], [1.764, 3.597, 9.09], [6.85, 10.225, 1.556], [3.055, 2.447, 3.853], [0.706, 1.812, 3.163], [7.534, 7.201, 2.129], [4.8, 7.397, 2.346], [5.47, 9.963, 4.579], [7.806, 8.582, 10.304], [7.827, 8.229, 4.783], [9.746, 2.183, 5.504], [1.128, 4.86, 0.84], [3.718, 1.28, 9.309], [2.465, 10.192, 5.782], [4.829, 4.235, 4.815], [0.721, 2.271, 0.707], [1.018, 0.589, 8.465], [3.538, 2.619, 1.048], [6.01, 6.48, 4.59], [10.026, 5.37, 8.85], [8.502, 2.394, 0.051], [5.048, 7.55, 10.087], [9.367, 2.958, 8.245], [4.619, 1.332, 6.446], [9.177, 6.324, 5.806], [3.988, 5.189, 9.812], [9.481, 9.906, 6.209], [2.085, 2.349, 6.497], [1.053, 7.718, 5.918], [6.281, 2.224, 4.431], [9.058, 4.959, 0.497], [6.505, 2.291, 1.881], [9.75, 8.038, 8.494], [2.662, 7.23, 0.615], [6.655, 5.731, 10.438], [1.899, 10.053, 0.319], [2.3, 6.115, 8.009], [4.701, 1.007, 2.675], [0.09, 9.366, 3.334], [0.342, 4.501, 6.341], [6.87, 8.993, 7.119], [2.571, 10.05, 3.128]]}}, "structure_relaxed_by_dft": {"cubic_cell_side_angstrom": 10.523, "positions_angstrom": {"Hf": [[5.583, 5.681, 8.504], [1.807, 3.305, 2.202], [8.113, 0.278, 0.152], [8.677, 8.114, 6.771], [3.999, 6.026, 4.139], [5.056, 1.205, 0.626], [5.822, 3.113, 6.25], [0.19, 9.424, 9.484], [2.803, 0.657, 7.413], [0.808, 0.145, 2.097], [8.731, 6.731, 9.854], [9.37, 1.11, 7.186], [6.302, 8.318, 1.034], [4.582, 5.849, 0.992], [7.267, 3.961, 0.985], [2.264, 4.274, 7.185], [8.324, 2.641, 4.15], [2.801, 7.693, 6.894], [0.711, 6.624, 1.832], [3.764, 0.535, 4.43], [5.801, 8.21, 5.549], [10.203, 3.633, 10.014], [7.885, 6.191, 3.77], [4.855, 3.112, 3.054], [0.582, 5.952, 4.943], [3.47, 8.841, 9.794], [8.829, 4.751, 7.184]], "Mg": [[9.032, 9.661, 4.22], [1.606, 8.854, 4.427], [3.261, 8.516, 2.14], [1.865, 1.481, 9.999], [1.015, 2.697, 4.918], [1.976, 5.706, 9.819], [5.945, 0.05, 7.691], [6.507, 0.517, 3.275], [7.208, 2.453, 8.905], [3.92, 3.26, 9.499]], "O": [[4.14, 9.45, 7.89], [10.409, 7.578, 0.307], [7.304, 1.524, 7.098], [4.345, 4.001, 7.559], [5.782, 3.104, 10.155], [8.399, 0.775, 3.488], [4.879, 6.921, 7.118], [7.692, 4.043, 5.55], [7.699, 6.441, 8.007], [3.41, 4.831, 2.487], [4.475, 9.671, 0.783], [6.388, 0.634, 9.595], [5.806, 4.745, 2.19], [2.617, 5.596, 5.562], [8.246, 4.215, 2.911], [1.868, 8.72, 8.502], [9.901, 6.484, 3.312], [9.003, 0.011, 8.877], [2.041, 7.118, 3.284], [0.941, 4.36, 3.679], [3.778, 7.923, 5.03], [6.841, 4.122, 7.863], [9.907, 10.232, 0.738], [1.753, 3.608, 9.098], [6.825, 10.147, 1.582], [3.049, 2.429, 3.862], [0.712, 1.784, 3.178], [7.502, 7.129, 2.111], [4.78, 7.352, 2.334], [5.469, 9.929, 4.576], [7.772, 8.542, 10.254], [7.814, 8.172, 4.747], [9.738, 2.183, 5.514], [1.089, 4.879, 0.889], [3.655, 1.248, 9.284], [2.439, 10.122, 5.762], [4.805, 4.208, 4.82], [0.694, 2.272, 0.733], [0.891, 0.686, 8.377], [3.513, 2.608, 1.061], [5.99, 6.446, 4.563], [10.014, 5.364, 8.822], [8.47, 2.389, 0.06], [5.024, 7.507, 10.011], [9.329, 2.955, 8.235], [4.582, 1.322, 6.427], [9.145, 6.281, 5.775], [3.934, 5.162, 9.796], [9.482, 9.876, 6.158], [2.114, 2.355, 6.522], [1.026, 7.703, 5.877], [6.279, 2.209, 4.414], [8.995, 4.965, 0.479], [6.473, 2.25, 1.855], [9.739, 7.997, 8.444], [2.63, 7.253, 0.585], [6.581, 5.7, 10.421], [1.872, 10.048, 0.288], [2.291, 6.164, 8.025], [4.68, 0.981, 2.673], [0.088, 9.252, 3.235], [0.357, 4.487, 6.354], [6.888, 8.952, 7.081], [2.557, 10.019, 3.106]]}}, "run_times": ["melt and quench on the learned potential PET-MAD-S 1.6 (with VASP's single points, to correct its pressure), 6 runs (99 to 101 atoms): 6,203 to 7,441 s each on 4 vCPUs (AMD EPYC).", "r²SCAN+rVV10 relaxation in VASP, 6 runs (99 to 101 atoms): 332 to 717 s each on 16 vCPUs (AMD EPYC).", "r²SCAN response to a field in VASP, 4 runs (99 to 101 atoms): 658 to 1,779 s each on 16 vCPUs (AMD EPYC, Intel Xeon).", "r²SCAN+rVV10 force constants in VASP, 4 runs (99 to 101 atoms): 385 to 731 s each on 16 vCPUs (AMD EPYC, Intel Xeon).", "r²SCAN+rVV10 elastic constants in VASP, 6 runs (99 to 101 atoms): 611 to 1,225 s each on 16 vCPUs (AMD EPYC, Intel Xeon).", "HSE06 levels in VASP, 4 runs (99 to 101 atoms): 183 to 272 s each on 16 vCPUs (AMD EPYC, Intel Xeon).", "r²SCAN optical spectrum in VASP, 4 runs (99 to 101 atoms): 450 to 734 s each on 16 vCPUs (AMD EPYC, Intel Xeon)."]}